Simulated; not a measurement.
{"formula": "AgAlGeSe4", "space_group": "I-4", "property": "electronic permittivity and Born charges", "method": {"name": "HSE06 perturbation theory, with the ions held, on the structure from r²SCAN+rVV10", "program": "dft", "known_error": "In our tests of HSE06 on 19 crystals without moments, the electronic permittivity was typically 2% from the measured one, and at worst 35% too low."}, "notes": ["The indices and the reflectance, at normal incidence, hold well below the gap and above the vibrations, and the polarisability is by Clausius and Mossotti's relation. A single permittivity is a mean over directions, and the single index and the reflectance follow from the mean electronic permittivity. The principal indices are listed lowest first, and the birefringence is their spread.", "Tensors have x along a and y in the plane of a and b, and a Born tensor is that of the atom at its site's listed position, with a row for each direction of the field.", "The structure's stability wasn't tested in HSE06.", "The remaining notes are on the crystal's structure and ground state.", "r²SCAN+rVV10 puts Cu's and Ag's filled d levels too high, so such a compound's gap is typically 0.6 to 1.1 eV too narrow, and can close."], "structure": {"cell": {"a": 5.898, "c": 10.236}, "sites": [["Ag", "2a", 0, 0, 0], ["Al", "2b", 0, 0, 0.5], ["Ge", "2c", 0, 0.5, 0.25], ["Se", "8g", 0.2313, 0.2355, 0.3632]], "relaxed_in": "r²SCAN+rVV10", "starting_structure": "a calculated one from the Alexandria database"}, "values": {"electronic_permittivity": 6.21, "refractive_index": 2.49, "principal_refractive_indices": [2.484, 2.484, 2.506], "birefringence": 0.022, "reflectance_below_the_gap": 0.183, "electronic_polarisability_Å3_per_formula_unit": 27.0, "electronic_permittivity_tensor": [[6.17, 0, 0], [0, 6.17, 0], [0, 0, 6.28]], "born_charges_e": [{"site": "Ag", "mean": 1.05, "tensor": [[1.15, 0.04, 0], [-0.04, 1.15, 0], [0, 0, 0.86]]}, {"site": "Al", "mean": 2.6, "tensor": [[2.56, -0.95, 0], [0.95, 2.56, 0], [0, 0, 2.69]]}, {"site": "Ge", "mean": 2.76, "tensor": [[2.67, 0.24, 0], [-0.24, 2.67, 0], [0, 0, 2.93]]}, {"site": "Se", "mean": -1.6, "tensor": [[-1.31, 0.01, -0.02], [-0.32, -1.88, 0.68], [-0.15, 0.68, -1.62]]}]}, "ground_state": {"method": "r²SCAN+rVV10", "program": "dft", "energy_above_hull_meV_per_atom": 3, "magnetic_order": "none"}, "run_times": {"this_property": ["HSE06 single point (7 atoms, 3×3×3 k-mesh): 8 s on 16 vCPUs (AMD EPYC).", "HSE06 DFPT permittivity and Born charges with their ground state (7 atoms, 3×3×3 k-mesh, further k-points of its own for the field's response): 2.0 min on 16 vCPUs (Intel Xeon).", "Together these used 35 vCPU-minutes."]}}